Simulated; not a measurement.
{"formula": "TiBr4", "space_group": "Pa-3", "property": "relaxed structure and ground state", "method": {"name": "LAK", "program": "VASP 6.6.1", "in_general": "The crystal is relaxed with density functional theory in VASP, a plane-wave PAW code, using LAK, a meta-GGA functional, with spin. DFT starts from a learned potential's guess (PET-MAD or PET-OMat) where that lies near the starting structure, and from the starting structure too where the guess goes far. A few collinear magnetic orders are tried wherever a moment survives, and the relaxation keeps the starting symmetry unless such an order lowers it. All this is at 0 K, for perfectly ordered crystals, without zero-point energy, spin–orbit coupling, a Hubbard U or long-range dispersion forces. VASP gives the energies, forces and stresses, and our own optimiser moves the atoms and the cell, with the stress corrected for the finite cutoff."}, "values": {"volume_Å3_per_atom": 35.07, "density_g_per_cm3": 3.48, "formation_energy_eV_per_atom": -1.347, "band_gap_eV": 3.04, "least_direct_gap_eV": 3.04, "magnetic_order": "none"}, "structure": {"cell": {"a": 11.194}, "sites": [["Ti", "8c", 0.1299, 0.1299, 0.1299], ["Br", "8c", 0.2504, 0.2504, 0.2504], ["Br", "24d", 0.0067, 0.2501, 0.0114]], "relaxed_in": "LAK", "starting_structure": "a measured one from the Crystallography Open Database", "before_relaxation": {"space_group": "Pa-3", "cell": {"a": 11.258}, "sites": [["Ti", "8c", 0.1311, 0.1311, 0.1311], ["Br", "8c", 0.248, 0.248, 0.248], ["Br", "24d", 0.0094, 0.2482, 0.0165]]}}, "measured": ["Measured at an unlisted temperature: a = 11.258 Å (Zhurnal Neorganicheskoi Khimii 35, 882, 1990; COD 1535632). The relaxed volume is 1.7% smaller. In the measured cell, the relaxed fractional coordinates put every atom within 0.07 Å of its measured place."], "notes_on_the_results": {"notes": ["Relaxed TiBr₄: space group Pa-3, 40 atoms in the primitive cell, 35.07 Å³ per atom, 3.48 g/cm³", "Neighbours: Ti has 4 Br at 2.34 Å [TiBr₄ tetrahedron]. Br1 has 1 Ti at 2.34 Å. Br2 has 1 Ti at 2.34 Å.", "The strongest bonds, judged by their lengths, form separate TiBr₄ groups, and the shortest contact between those is Br–Br at 3.92 Å.", "Formation energy: −1.347 eV per atom, from ω-Ti (space group P6/mmm, ferrimagnetic in LAK, unlike the real metal; LAK puts this form 16 meV per atom lower than hcp Ti) and solid Br₂ (space group Cmce).", "Magnetism: no moments survive from a start with parallel spins.", "Band gap (LAK): 3.04 eV, direct, at Γ."]}, "run_times": {"this_calculation": ["The learned potential PET-MAD, first guess at the structure, which DFT may not use (40 atoms): 17 s on 4 vCPUs (AMD EPYC).", "VASP, LAK single point (40 atoms, 4 k-points, spin-polarised, light settings): 21 min on 4 vCPUs (AMD EPYC).", "The learned potential PET-OMat, finite-difference Hessian to precondition DFT's relaxation, 2 runs (40 atoms): 10 to 16 s each on 4 vCPUs (AMD EPYC).", "VASP, LAK relaxation, 2 runs (40 atoms): 19 min (3×3×3 k-mesh, 3 steps) and 21 min (4 k-points, 6 steps) on 16 vCPUs (AMD EPYC).", "VASP, LAK single point with band energies (40 atoms, 2×2×2 k-mesh, bands at 20 k-points): 32 min on 16 vCPUs (AMD EPYC).", "Together these used 21 vCPU-hours."]}}